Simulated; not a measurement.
{"formula": "LuCuSn", "space_group": "P6_3mc", "property": "band gap", "method": {"name": "HSE06, without phonons or spin–orbit coupling, but for the values that name the coupling", "program": "dft", "known_error": "In our tests HSE06 closed several narrow gaps, of up to 0.3 eV, and an optical one of 0.75 eV. A zero can also be false where the real crystal has a lower symmetry."}, "notes": ["The remaining notes are on the crystal's structure and ground state.", "A real form can lie above another if it is made at high pressure or temperature. DFT can also misrank two forms, as r²SCAN puts rutile above anatase, and hcp Co above bcc."], "structure": {"cell": {"a": 4.457, "c": 7.114}, "sites": [["Lu", "2a", 0, 0, 0], ["Cu", "2b", "1/3", "2/3", 0.1679], ["Sn", "2b", "1/3", "2/3", 0.7689]], "relaxed_in": "r²SCAN", "starting_structure": "a calculated one from the Materials Project"}, "values": {"band_gap_eV": 0.0, "band_gap_with_spin_orbit_eV": 0.0}, "ground_state": {"method": "r²SCAN", "program": "dft", "energy_above_hull_meV_per_atom": 14, "band_gap_eV": 0.0, "band_gap_with_spin_orbit_eV": 0.0, "magnetic_order": "none"}, "notes_on_the_results": {"notes": ["When HSE06 is made self-consistent with spin–orbit coupling, there is still no gap.", "The remaining notes are on the crystal's structure and ground state.", "The crystal lies 14 meV per atom above another structure of this formula, one built by analogy with a form of LuAuSn, in space group F-43m."]}, "run_times": {"this_property": ["HSE06 single point with band energies (6 atoms, 144 k-points, bands at 1 k-point): 47 s on 16 vCPUs (AMD EPYC).", "r²SCAN+SOC single point with band energies (6 atoms, 320 k-points, with a search for the band edges over many further k-points): 14 s on 16 vCPUs (AMD EPYC).", "HSE06+SOC single point with band energies (6 atoms, 144 k-points, bands at 2 k-points): 7.7 min on 16 vCPUs (AMD EPYC).", "Together these used 2.3 vCPU-hours."]}}